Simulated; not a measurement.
{"material": "P6₃/mmc Pt₂B(0001) on Pmn2₁ TaIrTe₄(001)", "family": "joints between two conductors", "design": {"substrate": "TaIrTe4", "film": "Pt2B", "fit": 1}, "method": "One abrupt interface between two stoichiometric slabs in vacuum, at 0 K, with the film strained to the substrate. Indices are on the axes of each space group's standard setting. Each crystal was relaxed beforehand in r²SCAN+rVV10 in VASP. The learned potential PET-MAD ranked its faces and endings, and with D3 chose the arrangement, and but for magnetic metals and some other magnets set the film's thinning and inner displacements and each slab's far face, which DFT holds as they are. r²SCAN+rVV10 in our DFT code (PAW, 480 eV, dipole correction) relaxed up to 6 Å on each side of the interface, and the same atoms of each slab alone, for up to three pairs of endings. The values are those of the pair with the highest work of separation less the cost of its two cuts, which is the potential's less what the bare slabs gain in DFT.", "check_against_measurements": {"summary": "The works were compared with published values for 30 pairs. The 6 pairs of solid elements, whose values rest on estimated surface energies, were 0.27 J/m² off (root mean square), but the 24 of a metal on a carbide, nitride or boride, mostly measured as liquid drops and then raised by 28% (the median by which the solid metals' calculated surface energies exceed their liquids' measured surface tensions), were 1.3 J/m² too high on average, and their differences hardly beat predicting none (1.15 against 1.26 J/m²). The work functions of 41 faces, nearly all of elements, were 0.31 eV off, and 0.11 eV too low on average. Works between other compounds, and the distance, are unchecked. About a fifth of the library was added after this comparison: most of its magnets, ordered alloys and semimetals, every crystal of over 24 atoms, and those with Pr, Nd or a noble gas.", "properties": {"work of separation": {"bar": "missed, with an error in a change of 1.18 J/m², against a bar of 0.45 and 1.44 for predicting no change", "least_change_taken_as_resolved": "1.45 J/m²"}, "contact potential": {"bar": "missed, with an error in a change of 0.41 eV, against a bar of 0.30 and 0.82 for predicting no change", "least_change_taken_as_resolved": "0.45 eV"}}}, "warnings": ["Nothing tests how far the two crystals would react in time, or whether this interface could be grown. Other faces, endings or oxygen contents can give very different values."], "caution": "Some of these results are doubtful; see the notes after them.", "substrate": {"formula": "TaIrTe4", "space_group": "Pmn2_1", "lattice_lengths_A": [3.817, 12.539, 13.399], "face": "(001)", "cells_in_the_ending": 1, "outer_planes_before_relaxing": "Te₂, Te₂ at 0.6 Å, Ta₂Ir₂ at 2.0 Å", "on_the_relaxed_bare_face": "each element's outermost atom lies at a depth of 0.0 Å for Te, 1.9 Å for Ta and 1.9 Å for Ir", "bare_work_function_eV": 4.56}, "film": {"formula": "Pt2B", "space_group": "P6_3/mmc", "lattice_lengths_A": [2.923, 2.923, 10.326], "face": "(0001)", "cells_in_the_ending": 1, "outer_planes_before_relaxing": "Pt, B at 1.4 Å, Pt at 2.8 Å", "on_the_relaxed_bare_face": "each element's outermost atom lies at a depth of 0.0 Å for Pt and 1.4 Å for B", "note": "The lattice lengths are the unstrained crystal's, and the bare levels the strained film's.", "bare_work_function_eV": 5.44}, "fit": "13 cells of Pt₂B(0001) on 2 of TaIrTe₄(001), with [5-4-10] along [100], in 95.7 Å² and 165 atoms; the film is strained by +4.4% and −4.7% in the plane and +0.2% along its normal", "values": {"work_of_separation_J_per_m2": 1.61, "shortest_distance_across_A": 2.67, "contact_potential_eV": 0.88}, "standard_errors": {}, "definitions": {"work_of_separation_J_per_m2": "The energy to part the interface into two relaxed slabs, with the film still strained.", "shortest_distance_across_A": "The shortest distance between an atom of the substrate and one of the film.", "contact_potential_eV": "The film's work function less the substrate's, on the bare faces that join."}, "search": ["the learned potential PET-MAD, with D3's dispersion, relaxed 32 placings, and has a work of separation of 1.35 J/m² for this one", "TaIrTe₄ ends, before relaxing and in one cell of its face, in Te₂, Te₂ at 0.6 Å, Ta₂Ir₂ at 2.0 Å", "Pt₂B ends, before relaxing and in one cell of its face, in Pt, B at 1.4 Å, Pt at 2.8 Å"], "other_endings": [], "bonding": "shortest distance across 2.67 Å (Pt–Te, the film's atom first); contacts within 1.17 times their covalent radii and 0.7 Å of both atoms' shortest: Pt–Te 13.6 per nm² at 2.67–3.17 Å", "structure": {"cell_A": [[-7.634, 0.0, 0.0], [-3.817, -12.539, 0.0], [0.0, 0.0, 40.32]], "symbols": "Te Te Te Te Ta Ir Ir Ta Te Te Te Te Te Te Te Te Ta Ir Ir Ta Te Te Te Te Te Te Te Te Ta Ir Ir Ta Te Te Te Te Te Te Te Te Ta Ir Ir Ta Te Te Te Te Pt B Pt Pt B Pt Pt B Pt Pt B Pt Pt B Pt Pt B Pt Pt B Pt Pt B Pt Pt B Pt Pt B Pt Pt B Pt Pt B Pt Pt B Pt Pt B Pt Pt B Pt Pt B Pt Pt B Pt Pt B Pt Pt B Pt Pt B Pt Pt B Pt Pt B Pt Pt B Pt Pt B Pt Pt B Pt Pt B Pt Pt B Pt Pt B Pt Pt B Pt Pt B Pt Pt B Pt Pt B Pt Pt B Pt Pt B Pt Pt B Pt Pt B Pt Pt B Pt Pt B Pt Pt B Pt", "substrate_atoms": 48, "positions_from_the_learned_potential_A": [[-5.72, -10.31, 7.2], [-5.73, -3.87, 7.21], [-7.63, -7.13, 7.66], [-7.63, -0.83, 7.78], [-7.63, -9.69, 9.08], [-7.64, -3.2, 9.03], [-5.72, -12.13, 9.18], [-5.72, -5.64, 9.18], [-5.73, -1.97, 10.4], [-5.72, -8.2, 10.59], [-7.63, -11.5, 11.01], [-7.63, -5.0, 11.06], [-7.67, -2.35, 13.86], [-7.65, -8.83, 13.91], [-5.69, -5.49, 14.24], [-5.75, -11.86, 14.48], [-5.7, -2.98, 15.69], [-5.76, -9.46, 15.73], [-7.67, -0.55, 15.87], [-7.41, -6.99, 15.82], [-7.71, -10.75, 17.12], [-7.59, -4.4, 17.27], [-5.73, -1.21, 17.67], [-5.78, -7.75, 17.85], [-9.54, -10.31, 7.2], [-1.91, -3.87, 7.21], [-3.82, -7.13, 7.66], [-3.82, -0.83, 7.78], [-3.81, -9.69, 9.08], [-3.82, -3.2, 9.03], [-9.54, -12.13, 9.18], [-1.9, -5.64, 9.18], [-1.91, -1.97, 10.4], [-9.54, -8.2, 10.59], [-3.81, -11.5, 11.01], [-3.81, -5.0, 11.06], [-3.8, -2.34, 13.79], [-3.84, -8.85, 13.91], [-1.92, -5.62, 14.49], [-9.58, -11.86, 14.46], [-1.96, -3.02, 15.74], [-9.57, -9.46, 15.74], [-3.86, -0.59, 15.84], [-4.03, -7.05, 15.87], [-3.82, -10.67, 17.15], [-3.89, -4.51, 17.25], [-1.95, -1.17, 17.68], [-9.49, -7.51, 17.57], [-8.95, -8.43, 33.12], [-7.95, -9.8, 31.78], [-8.94, -8.46, 30.33], [-7.91, -9.89, 27.96], [-8.91, -8.53, 26.57], [-7.92, -9.89, 25.18], [-8.95, -8.42, 22.78], [-7.96, -9.78, 21.39], [-9.02, -8.43, 20.03], [-3.67, -10.36, 33.12], [-10.3, -11.72, 31.78], [-3.65, -10.39, 30.33], [-10.26, -11.82, 27.96], [-3.62, -10.46, 26.57], [-10.27, -11.82, 25.18], [-3.69, -10.38, 22.73], [-10.27, -11.69, 21.34], [-3.67, -10.4, 19.91], [-6.31, -9.39, 33.12], [-5.31, -10.76, 31.78], [-6.3, -9.42, 30.33], [-5.27, -10.86, 27.96], [-6.27, -9.5, 26.57], [-5.27, -10.86, 25.18], [-6.32, -9.41, 22.82], [-5.34, -10.74, 21.39], [-6.3, -9.34, 20.04], [-7.19, -0.71, 33.12], [-6.19, -2.08, 31.78], [-7.18, -0.74, 30.33], [-6.15, -2.18, 27.96], [-7.15, -0.82, 26.57], [-6.16, -2.18, 25.18], [-7.18, -0.7, 22.85], [-6.22, -2.11, 21.45], [-7.19, -0.75, 20.11], [-6.02, -12.29, 33.12], [-1.2, -1.11, 31.78], [-6.0, -12.32, 30.33], [-1.16, -1.21, 27.96], [-5.97, -12.39, 26.57], [-1.16, -1.21, 25.18], [-6.04, -12.3, 22.81], [-1.19, -1.09, 21.47], [-5.98, -12.25, 20.03], [-8.66, -11.32, 33.12], [-3.84, -0.15, 31.78], [-8.65, -11.35, 30.33], [-3.8, -0.25, 27.96], [-8.62, -11.43, 26.57], [-3.81, -0.25, 25.18], [-8.67, -11.31, 22.78], [-3.86, -0.09, 21.38], [-8.61, -11.26, 19.95], [-1.9, -2.64, 33.12], [-8.54, -4.01, 31.78], [-1.89, -2.67, 30.33], [-8.5, -4.11, 27.96], [-1.86, -2.75, 26.57], [-8.5, -4.1, 25.18], [-1.91, -2.63, 22.84], [-8.59, -3.99, 21.41], [-1.93, -2.6, 20.08], [-4.55, -1.68, 33.12], [-3.54, -3.04, 31.78], [-4.54, -1.71, 30.33], [-3.51, -3.14, 27.96], [-4.5, -1.78, 26.57], [-3.51, -3.14, 25.18], [-4.55, -1.65, 22.83], [-3.55, -3.02, 21.44], [-4.57, -1.68, 20.1], [-9.25, -5.53, 33.12], [-8.24, -6.9, 31.78], [-9.23, -5.56, 30.33], [-8.21, -7.0, 27.96], [-9.2, -5.64, 26.57], [-8.21, -7.0, 25.18], [-9.27, -5.52, 22.86], [-8.27, -6.86, 21.47], [-9.25, -5.54, 20.09], [-4.25, -4.57, 33.12], [-3.25, -5.94, 31.78], [-4.24, -4.6, 30.33], [-3.22, -6.03, 27.96], [-4.21, -4.68, 26.57], [-3.22, -6.03, 25.18], [-4.27, -4.56, 22.75], [-3.26, -5.91, 21.41], [-4.23, -4.54, 19.95], [-6.9, -3.6, 33.12], [-5.89, -4.97, 31.78], [-6.88, -3.64, 30.33], [-5.86, -5.07, 27.96], [-6.85, -3.71, 26.57], [-5.86, -5.07, 25.18], [-6.92, -3.61, 22.77], [-5.89, -4.91, 21.38], [-6.97, -3.67, 19.95], [-3.96, -7.46, 33.12], [-2.96, -8.83, 31.78], [-3.95, -7.49, 30.33], [-2.92, -8.93, 27.96], [-3.92, -7.57, 26.57], [-2.93, -8.93, 25.18], [-3.95, -7.46, 22.89], [-3.0, -8.85, 21.44], [-3.99, -7.47, 20.15], [-6.6, -6.5, 33.12], [-5.6, -7.87, 31.78], [-6.59, -6.53, 30.33], [-5.56, -7.96, 27.96], [-6.56, -6.6, 26.57], [-5.57, -7.96, 25.18], [-6.61, -6.48, 22.89], [-5.61, -7.85, 21.55], [-6.59, -6.49, 20.17]], "relaxed_positions_A": [[-5.72, -10.31, 7.2], [-5.73, -3.87, 7.21], [-7.63, -7.13, 7.66], [-7.63, -0.83, 7.78], [-7.63, -9.69, 9.08], [-7.64, -3.2, 9.03], [-5.72, -12.13, 9.18], [-5.72, -5.64, 9.18], [-5.73, -1.97, 10.4], [-5.72, -8.2, 10.59], [-7.63, -11.5, 11.01], [-7.63, -5.0, 11.06], [-7.67, -2.27, 13.86], [-7.65, -8.83, 13.97], [-5.7, -5.39, 14.34], [-5.76, -11.82, 14.51], [-5.74, -2.85, 15.71], [-5.75, -9.47, 15.78], [-7.66, -0.51, 15.88], [-7.38, -6.96, 15.84], [-7.71, -10.72, 17.21], [-7.57, -4.35, 17.33], [-5.73, -1.14, 17.73], [-5.78, -7.7, 17.88], [-9.54, -10.31, 7.2], [-1.91, -3.87, 7.21], [-3.82, -7.13, 7.66], [-3.82, -0.83, 7.78], [-3.81, -9.69, 9.08], [-3.82, -3.2, 9.03], [-9.54, -12.13, 9.18], [-1.9, -5.64, 9.18], [-1.91, -1.97, 10.4], [-9.54, -8.2, 10.59], [-3.81, -11.5, 11.01], [-3.81, -5.0, 11.06], [-3.79, -2.3, 13.84], [-3.85, -8.81, 13.98], [-1.9, -5.57, 14.54], [-9.57, -11.8, 14.5], [-1.91, -2.95, 15.76], [-9.57, -9.46, 15.8], [-3.86, -0.54, 15.85], [-4.03, -6.99, 15.91], [-3.83, -10.65, 17.19], [-3.9, -4.43, 17.28], [-1.95, -1.15, 17.72], [-9.48, -7.46, 17.6], [-8.05, -9.47, 33.12], [-7.05, -10.84, 31.78], [-8.04, -9.5, 30.33], [-7.01, -10.94, 27.96], [-8.01, -9.58, 26.57], [-7.01, -10.94, 25.18], [-8.98, -8.39, 22.78], [-7.97, -9.76, 21.4], [-8.99, -8.4, 20.04], [-2.76, -11.4, 33.12], [-9.4, -12.77, 31.78], [-2.75, -11.43, 30.33], [-9.36, -12.86, 27.96], [-2.72, -11.51, 26.57], [-9.36, -12.86, 25.18], [-3.68, -10.34, 22.75], [-10.28, -11.68, 21.38], [-3.68, -10.39, 19.93], [-5.41, -10.44, 33.12], [-4.4, -11.8, 31.78], [-5.4, -10.47, 30.33], [-4.37, -11.9, 27.96], [-5.36, -10.54, 26.57], [-4.37, -11.9, 25.18], [-6.34, -9.4, 22.81], [-5.34, -10.72, 21.41], [-6.3, -9.3, 20.06], [-6.29, -1.75, 33.12], [-5.28, -3.12, 31.78], [-6.28, -1.78, 30.33], [-5.25, -3.22, 27.96], [-6.24, -1.86, 26.57], [-5.25, -3.22, 25.18], [-7.16, -0.65, 22.83], [-6.2, -2.08, 21.47], [-7.17, -0.76, 20.09], [-5.11, -13.33, 33.12], [-0.29, -2.16, 31.78], [-5.1, -13.36, 30.33], [-0.26, -2.25, 27.96], [-5.07, -13.43, 26.57], [-0.26, -2.25, 25.18], [-6.02, -12.27, 22.8], [-1.18, -1.07, 21.48], [-6.0, -12.23, 20.04], [-7.76, -12.36, 33.12], [-2.94, -1.19, 31.78], [-7.74, -12.39, 30.33], [-2.9, -1.29, 27.96], [-7.71, -12.47, 26.57], [-2.9, -1.29, 25.18], [-8.66, -11.28, 22.79], [-3.86, -0.09, 21.42], [-8.63, -11.26, 19.99], [-1.0, -3.68, 33.12], [-7.63, -5.05, 31.78], [-0.99, -3.71, 30.33], [-7.6, -5.15, 27.96], [-0.96, -3.79, 26.57], [-7.6, -5.15, 25.18], [-1.91, -2.61, 22.83], [-8.59, -3.97, 21.41], [-1.91, -2.55, 20.08], [-3.65, -2.72, 33.12], [-2.64, -4.09, 31.78], [-3.63, -2.75, 30.33], [-2.61, -4.18, 27.96], [-3.6, -2.82, 26.57], [-2.61, -4.18, 25.18], [-4.55, -1.63, 22.82], [-3.55, -3.0, 21.45], [-4.55, -1.66, 20.1], [-8.34, -6.58, 33.12], [-7.34, -7.94, 31.78], [-8.33, -6.61, 30.33], [-7.31, -8.04, 27.96], [-8.3, -6.68, 26.57], [-7.31, -8.04, 25.18], [-9.25, -5.5, 22.85], [-8.26, -6.86, 21.47], [-9.24, -5.52, 20.09], [-3.35, -5.61, 33.12], [-2.35, -6.98, 31.78], [-3.34, -5.64, 30.33], [-2.31, -7.08, 27.96], [-3.31, -5.72, 26.57], [-2.32, -7.08, 25.18], [-4.25, -4.54, 22.74], [-3.26, -5.91, 21.42], [-4.22, -4.51, 19.96], [-5.99, -4.65, 33.12], [-4.99, -6.02, 31.78], [-5.98, -4.68, 30.33], [-4.96, -6.11, 27.96], [-5.95, -4.75, 26.57], [-4.96, -6.11, 25.18], [-6.93, -3.58, 22.77], [-5.89, -4.9, 21.43], [-6.96, -3.64, 19.96], [-3.06, -8.51, 33.12], [-2.06, -9.87, 31.78], [-3.05, -8.54, 30.33], [-2.02, -9.97, 27.96], [-3.02, -8.61, 26.57], [-2.02, -9.97, 25.18], [-3.97, -7.43, 22.86], [-2.99, -8.83, 21.43], [-3.97, -7.45, 20.12], [-5.7, -7.54, 33.12], [-4.7, -8.91, 31.78], [-5.69, -7.57, 30.33], [-4.66, -9.01, 27.96], [-5.66, -7.65, 26.57], [-4.67, -9.01, 25.18], [-6.62, -6.45, 22.87], [-5.62, -7.83, 21.56], [-6.56, -6.45, 20.17]], "largest_force_eV_per_A": 0.066}, "notes_on_the_results": {"warnings": ["TaIrTe₄ has few states at its Fermi level, which its faces, strain or doping can therefore move, and it's calculated without spin–orbit coupling.", "The joined cell has rearranged, moving an atom of Pt in Pt₂B by 1.5 Å, and another search could end elsewhere."]}, "run_times": ["structure search with the learned potential PET-MAD and D3 (165 atoms): 142 s on 16 vCPUs (AMD EPYC).", "r²SCAN+rVV10 relaxation of a slab in our DFT code, 3 runs (48 to 165 atoms): 78 to 1,273 s each on 16 vCPUs (Intel Xeon).", "r²SCAN+rVV10 single point of a slab in our DFT code (165 atoms): 586 s on 60 vCPUs (Intel Xeon).", "r²SCAN+rVV10 single point of a slab in our DFT code, 2 runs (48 to 117 atoms): 205 to 550 s each on 16 vCPUs (Intel Xeon)."]}